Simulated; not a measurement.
{"case": "Ga in place of Si at the interface of NiSi(100) on Si(111)", "method": "The results below are calculated by density functional theory, and not measured. Each follows the name of its functional. The learned potential PET-MAD relaxed 252 starting structures. From its lowest and displacements of the best, r²SCAN in our DFT code (PAW, 500 eV, Gaussian smearing of 0.1 eV) relaxed 24 to 0.02 eV/Å on a shifted 3×2 k-mesh, and gave the listed sites' values on 6×4. The slab has a dipole correction. Its two ends are held, at the distance that PET-MAD's relaxation or else the clean cell gave, unless r²SCAN's stress across it was over 0.3 GPa and so reset that. HSE06, also in our DFT code, ran on the whole cell at r²SCAN's structures. Its value is its difference from r²SCAN on 3×2, added to r²SCAN's. Taking that on 2×1 instead moves the energies and shifts that are given by up to 0.05 eV. For 5 of HSE06's sites our DFT code warned that a state with a gap or unpaired electrons might lie lower, which wasn't pursued. Band edges are the bulk crystal's in the same functional, placed in the cell by the potential at its atoms. For the lower density, only each region's lowest site, and any undistorted rival of a distorted one, were relaxed again by r²SCAN in a wider cell, with spin where they had it and values on 3×3. The meshes leave a change of under about 0.03 eV between the densities unresolved. A site has spin only where a moment is given. Nothing has spin–orbit coupling.", "check_against_measurements": "This method failed its check against measurements: r²SCAN missed 14 segregation and partition energies at silicides and germanides by 0.46 eV (root mean square), against 0.28 eV for guessing zero, though nearly all of those rest on one study each and about half weren't at equilibrium. Its shifts at the lowest site missed 22 measured changes in the effective barrier, mostly at unknown densities of dopant, by 0.26 eV, against 0.29 eV for guessing no change, and had the right sign for only 11 of the 15 that were 0.1 eV or more. No measurement tested the segregation energy from the semiconductor's interior, which site is lowest, the barriers themselves, or any value in HSE06 or at the lower density.", "numerical_checks": "In 24 cases at contacts, r²SCAN single points in VASP came within 0.08 eV of our DFT code's for one segregation energy each and any shift, and a finer k-mesh moved those by up to 0.04 eV. A longer search found no lower site for that energy but for a form of Se in Si that only a dense sheet can take. A slab thinner by a fifth moved four dopants' energies at one contact by up to 0.07 eV from the semiconductor's interior and 0.13 eV from the metal's.", "limits": "This is one ordered interface at 0 K, with one dopant atom in each cell. It has no steps, dislocations, vacancies, clusters or second phases, which can dominate a real sample, and nothing tests whether so much of the dopant would dissolve.", "interface": "Calculated figures here are r²SCAN's, unless another method is named. NiSi (MnP type, space group Pnma, with a = 5.11, b = 3.35 and c = 5.57 Å before straining) is laid with its (100) face on Si(111), and its [0 0 1] direction along the semiconductor's [1 −1 0]. The semiconductor has r²SCAN's own lattice, and the contact is strained to fit it, by +3.7% along that direction and −0.4% across it. That leaves it under a mean tension of 3.4 GPa, which a relaxed film lacks. That stress lowers a dopant's energy inside the contact by about 0.11 eV for each 5 Å³ that it adds, and does the opposite for one that shrinks the crystal. This orientation was picked because it fits a small cell, and needn't be the one in which a real film grows. The Si ends in a plane of 4 Si (a whole one has 6). The next plane has 6 Ni, and the one over it 4 Si. The bonds from the semiconductor to the contact, up to 1.2 times the sum of the covalent radii, are 22 Si–Ni of 2.15 to 2.81 Å and 8 Si–Si of 2.48 to 2.66 Å. The slab has 29 Å of the semiconductor under 15 Å of the contact. The contact's far face is held on the strained crystal's sites, and is bare. Hydrogen closes every bond of the semiconductor's far face. The learned potential PET-MAD searched over where each crystal ends and how the two lie, with single atoms of Ni and Si added or removed, and r²SCAN relaxed 10 of its lowest structures. The lowest of those was taken. Short anneals with that potential then found no lower arrangement of the same atoms. The search may have missed a lower structure, and kept only abrupt ones, so any mixing or further reaction of the two crystals is left out. The structure wasn't compared with a measured one.", "definitions": "The segregation energy is that of the cell with Ga on the lowest site found at the interface, less that with it on the lowest found in one side's interior, both in place of Si. It is negative where the dopant prefers the interface, which reaches from about 3.6 Å under the boundary to 3.5 Å over it. The boundary is the height at which Si, below, meets NiSi. The energies in sites count from that lowest site at the interface. Every cell is neutral and has one dopant, so in an interior too the dopants form a sheet. Its carriers can pass to the other side, 1 to 2 nm away, so that reference isn't a bulk crystal's at a set Fermi level. The shift is the doped cell's barrier for electrons less the clean cell's, from the electrostatic potential at the deep atoms of each side, so that it includes any band bending in the first 1 to 2 nm. The barrier for holes changes by as much the other way. A barrier lies between the Fermi level and a band edge of bulk Si, and is negative where the Fermi level is in that band. Ga was also tried in place of Ni or as an interstitial, with DFT only where the potential put that near the lowest. Sites that replace different atoms are compared at the chemical potentials that the crystals Si and NiSi set.", "warnings": ["In r²SCAN the fit leaves NiSi under a mean tension of 3.4 GPa, which can move a misfitting dopant's energy there by tenths of an eV from a relaxed film's.", "Some of these results are doubtful; see the notes after them."], "dopant_density_in_1e14_per_cm2": 1.3, "segregation_energy_eV": {"from the interior of Si": {"r2SCAN": -0.95, "HSE06": -1.18}, "from the interior of NiSi": {"r2SCAN": -0.4, "HSE06": -0.36}}, "electron_barrier_shift_eV": {"r2SCAN": 0.08, "HSE06": 0.08}, "lowest_site_at_the_interface": {"relaxed_in": "r2SCAN", "place": "the second atomic layer of Si", "sort": "in place of Si", "height_over_the_boundary_A": -1.3, "neighbours": "2 Ni at 2.26 to 2.38 Å and 1 Si at 2.35 Å", "replaces_atom": 112}, "partition_energy_eV": {"inside NiSi less inside Si": {"r2SCAN": -0.56, "HSE06": -0.82}}, "barriers_eV": {"r2SCAN": {"clean": {"for electrons": 0.28, "for holes": 0.49}, "doped": {"for electrons": 0.36, "for holes": 0.41}}, "HSE06": {"clean": {"for electrons": 0.46, "for holes": 0.69}, "doped": {"for electrons": 0.54, "for holes": 0.61}}}, "at_a_lower_density_in_r2SCAN": {"dopant_density_in_1e14_per_cm2": 0.65, "segregation_energy_eV": {"from the interior of Si": -0.9, "from the interior of NiSi": -0.4}, "electron_barrier_shift_eV": 0.04, "neighbours_at_the_interface": "2 Ni at 2.26 to 2.38 Å and 1 Si at 2.35 Å"}, "sites": [{"relaxed_in": "r2SCAN", "place": "the interior of Si", "sort": "in place of Si", "height_over_the_boundary_A": -15.9, "neighbours": "4 Si at 2.38 to 2.39 Å", "replaces_atom": 51, "counts_as_the_interface": false, "energy_eV": {"r2SCAN": 0.95, "HSE06": 1.18}, "raises_the_upper_ends_levels_against_the_lowers_by_eV": {"r2SCAN": -0.55}}, {"relaxed_in": "r2SCAN", "place": "the sixth atomic layer of Si", "sort": "in place of Si", "height_over_the_boundary_A": -7.2, "neighbours": "4 Si at 2.38 to 2.40 Å", "replaces_atom": 65, "counts_as_the_interface": false, "energy_eV": {"r2SCAN": 0.73}, "raises_the_upper_ends_levels_against_the_lowers_by_eV": {"r2SCAN": -0.48}}, {"relaxed_in": "r2SCAN", "place": "the third atomic layer of Si", "sort": "in place of Si", "height_over_the_boundary_A": -3.3, "neighbours": "4 Si at 2.37 to 2.47 Å", "replaces_atom": 107, "counts_as_the_interface": true, "energy_eV": {"r2SCAN": 0.38, "HSE06": 0.45}, "electron_barrier_shift_eV": {"r2SCAN": 0.28, "HSE06": 0.32}}, {"relaxed_in": "r2SCAN", "place": "the second atomic layer of Si", "sort": "in place of Si", "height_over_the_boundary_A": -1.3, "neighbours": "2 Ni at 2.26 to 2.38 Å and 1 Si at 2.35 Å", "replaces_atom": 112, "counts_as_the_interface": true, "energy_eV": {"r2SCAN": 0.0, "HSE06": 0.0}, "electron_barrier_shift_eV": {"r2SCAN": 0.08, "HSE06": 0.08}}, {"relaxed_in": "r2SCAN", "place": "the second atomic layer of Si", "sort": "in place of Si", "height_over_the_boundary_A": -1.0, "neighbours": "4 Si at 2.40 to 2.73 Å and 2 Ni at 2.42 to 2.65 Å", "replaces_atom": 108, "counts_as_the_interface": true, "energy_eV": {"r2SCAN": 0.12}, "electron_barrier_shift_eV": {"r2SCAN": 0.09}}, {"relaxed_in": "r2SCAN", "place": "the first atomic layer of Si", "sort": "in place of Si", "height_over_the_boundary_A": -0.7, "neighbours": "4 Si at 2.42 to 2.65 Å and 2 Ni at 2.47 to 2.48 Å", "replaces_atom": 109, "counts_as_the_interface": true, "energy_eV": {"r2SCAN": 0.15}, "electron_barrier_shift_eV": {"r2SCAN": 0.02}}, {"relaxed_in": "r2SCAN", "place": "the second atomic layer of NiSi", "sort": "in place of Si", "height_over_the_boundary_A": 1.4, "neighbours": "5 Ni at 2.38 to 2.63 Å and 2 Si at 2.54 to 2.69 Å", "replaces_atom": 118, "counts_as_the_interface": true, "energy_eV": {"r2SCAN": 0.02, "HSE06": -0.05}, "electron_barrier_shift_eV": {"r2SCAN": 0.04, "HSE06": 0.02}}, {"relaxed_in": "r2SCAN", "place": "the third atomic layer of NiSi", "sort": "in place of Si", "height_over_the_boundary_A": 1.9, "neighbours": "5 Ni at 2.44 to 2.65 Å and 3 Si at 2.51 to 2.76 Å", "replaces_atom": 129, "counts_as_the_interface": true, "energy_eV": {"r2SCAN": 0.13}, "electron_barrier_shift_eV": {"r2SCAN": 0.03}}, {"relaxed_in": "r2SCAN", "place": "the interior of NiSi", "sort": "in place of Si", "height_over_the_boundary_A": 9.7, "neighbours": "6 Ni at 2.37 to 2.49 Å and 2 Si at 2.67 Å", "replaces_atom": 184, "counts_as_the_interface": false, "energy_eV": {"r2SCAN": 0.4, "HSE06": 0.36}}], "change_in_an_electrons_potential_energy": {"about": "In r²SCAN, with the dopant on that lowest site: the median over the other atoms in slices of 4 Å, against the deep atoms of Si.", "height_over_the_boundary_A": [-29, -26, -23, -19, -14, -10, -6, -2, 2, 6, 10, 14], "eV": [0.0, 0.0, 0.0, 0.0, 0.0, 0.0, 0.0, -0.03, -0.05, -0.08, -0.09, -0.08]}, "structures": {"about": "Cartesian positions in Å, both relaxed in r²SCAN. The doped one has the lowest site at the interface, and began from PET-MAD's relaxed structure. Atoms count from 1.", "cell": [[0.0, 6.6678, 0.0], [-11.5489, 0.0, 0.0], [0.0, 0.0, 59.4635]], "boundary_z": 37.25, "held_atoms": [1, 2, 8, 9, 15, 16, 22, 23, 29, 30, 36, 37, 43, 44, 45, 46, 47, 48, 172, 176, 177, 178, 188, 192, 193, 194, 204, 208, 209, 210, 220, 224, 225, 226], "clean": ["Si -1.926 3.336 7.995", "Si -0.001 4.447 8.755", "Si 0.000 4.446 11.110", "Si -9.624 5.557 11.896", "Si -9.624 5.556 14.252", "Si -7.699 -0.001 15.038", "Si -7.698 -0.002 17.395", "Si -3.851 0.001 7.995", "Si -1.926 1.113 8.755", "Si -1.925 1.112 11.109", "Si 0.000 2.223 11.896", "Si 0.001 2.222 14.252", "Si -9.623 3.333 15.038", "Si -9.623 3.333 17.395", "Si -9.625 3.336 7.995", "Si -7.700 4.447 8.755", "Si -7.699 4.446 11.110", "Si -5.774 5.557 11.896", "Si -5.774 5.556 14.252", "Si -3.849 -0.001 15.038", "Si -3.848 -0.001 17.395", "Si -0.001 0.001 7.995", "Si -9.625 1.113 8.754", "Si -9.624 1.112 11.109", "Si -7.699 2.223 11.896", "Si -7.699 2.222 14.253", "Si -5.774 3.333 15.038", "Si -5.773 3.333 17.395", "Si -5.776 3.336 7.995", "Si -3.851 4.446 8.755", "Si -3.850 4.446 11.110", "Si -1.925 5.557 11.896", "Si -1.924 5.556 14.253", "Si 0.001 -0.001 15.039", "Si 0.001 -0.001 17.396", "Si -7.700 0.001 7.995", "Si -5.776 1.113 8.754", "Si -5.775 1.112 11.109", "Si -3.850 2.223 11.896", "Si -3.849 2.222 14.252", "Si -1.924 3.333 15.038", "Si -1.923 3.332 17.395", "H -1.925 3.336 6.500", "H -3.851 0.001 6.500", "H -9.625 3.336 6.500", "H -0.001 0.001 6.500", "H -5.775 3.336 6.500", "H -7.700 0.001 6.500", "Si -5.773 1.109 18.181", "Si -5.772 1.109 20.538", "Si -3.848 2.220 21.323", "Si -3.848 2.220 23.680", "Si -1.922 3.327 24.465", "Si -1.921 3.324 26.821", "Si 0.000 4.438 27.602", "Si -0.004 4.434 29.955", "Si -9.640 5.555 30.729", "Si -7.698 4.443 18.182", "Si -7.697 4.443 20.540", "Si -5.771 5.554 21.324", "Si -5.770 5.553 23.682", "Si -3.845 -0.002 24.468", "Si -3.843 -0.001 26.825", "Si -1.919 1.106 27.626", "Si -1.918 1.105 29.992", "Si -11.525 2.216 30.754", "Si -1.923 1.110 18.182", "Si -1.922 1.109 20.540", "Si 0.003 2.220 21.324", "Si 0.005 2.219 23.682", "Si -9.619 3.332 24.468", "Si -9.617 3.333 26.825", "Si -7.693 4.440 27.626", "Si -7.692 4.438 29.992", "Si -5.751 5.550 30.754", "Si -3.848 4.444 18.181", "Si -3.847 4.443 20.538", "Si -1.922 5.553 21.325", "Si -1.921 5.552 23.683", "Si 0.003 -0.003 24.470", "Si 0.004 -0.003 26.828", "Si -9.615 1.109 27.602", "Si -9.611 1.109 29.956", "Si -7.690 2.209 30.774", "Si -9.622 1.110 18.181", "Si -9.621 1.109 20.538", "Si -7.697 2.220 21.325", "Si -7.696 2.219 23.683", "Si -5.772 3.331 24.470", "Si -5.771 3.331 26.828", "Si -3.840 4.443 27.602", "Si -3.836 4.443 29.956", "Si -1.916 5.542 30.774", "Si 0.001 4.443 18.181", "Si 0.002 4.443 20.538", "Si -9.623 5.554 21.323", "Si -9.622 5.554 23.680", "Si -7.696 6.661 24.465", "Si -7.695 6.658 26.821", "Si -5.774 1.105 27.602", "Si -5.779 1.100 29.955", "Si -3.865 2.221 30.729", "Si -5.723 5.563 33.114", "Si -3.809 0.041 33.926", "Si -3.752 0.102 36.298", "Si -1.905 5.570 33.146", "Si -11.536 0.029 33.949", "Si -0.270 6.629 36.321", "Si -9.557 1.092 36.722", "Si -3.871 2.226 33.078", "Si -1.921 3.293 33.814", "Si -2.035 2.797 36.078", "Si -0.111 4.288 36.748", "Ni -4.299 2.377 37.747", "Ni -4.572 5.535 40.180", "Ni -4.883 6.060 42.744", "Ni -4.939 2.685 40.264", "Si -5.640 4.165 38.643", "Si -2.778 2.322 39.476", "Si -3.789 4.122 41.840", "Si -6.638 5.790 41.185", "Ni -4.554 2.147 42.814", "Ni -7.732 4.339 37.552", "Ni -7.701 0.414 38.001", "Ni -7.431 3.785 40.186", "Ni -7.772 4.379 42.744", "Ni -7.734 1.077 40.351", "Si -8.592 2.424 38.637", "Si -5.672 0.736 39.204", "Si -6.658 2.459 41.898", "Si -9.557 4.107 41.176", "Ni -7.460 0.475 42.821", "Si -11.497 2.229 33.114", "Si -9.583 3.375 33.926", "Si -9.526 3.436 36.298", "Si -7.679 2.236 33.146", "Si -5.762 3.363 33.949", "Si -6.045 3.295 36.321", "Si -3.783 4.426 36.722", "Si -9.645 5.560 33.078", "Si -7.696 6.626 33.814", "Si -7.810 6.131 36.078", "Si -5.885 0.954 36.748", "Ni -10.074 5.711 37.747", "Ni -10.347 2.201 40.180", "Ni -10.658 2.727 42.744", "Ni -10.714 6.019 40.264", "Si -11.414 0.832 38.643", "Si -8.553 5.656 39.475", "Si -9.564 0.789 41.840", "Si -0.864 2.457 41.185", "Ni -10.329 5.480 42.814", "Ni -1.957 1.005 37.552", "Ni -1.926 3.748 38.001", "Ni -1.656 0.451 40.186", "Ni -1.997 1.046 42.744", "Ni -1.960 4.411 40.351", "Si -2.818 5.757 38.637", "Si -11.446 4.070 39.204", "Si -0.883 5.793 41.898", "Si -3.782 0.774 41.176", "Ni -1.685 3.809 42.821", "Ni -7.444 3.816 45.297", "Ni -7.772 4.391 47.810", "Ni -7.776 1.056 45.346", "Si -8.560 2.419 43.704", "Si -5.678 0.750 44.392", "Si -6.656 2.450 46.931", "Si -9.545 4.122 46.233", "Ni -7.448 0.480 47.877", "Ni -7.434 3.799 50.319", "Ni -7.769 4.382 52.898", "Ni -7.778 1.063 50.393", "Si -8.561 2.415 48.752", "Si -5.670 0.744 49.481", "Si -6.653 2.451 52.013", "Si -9.540 4.118 51.316", "Ni -7.439 0.478 52.964", "Ni -4.559 5.482 45.276", "Ni -4.886 6.061 47.808", "Ni -4.886 2.722 45.352", "Si -5.673 4.082 43.699", "Si -2.786 2.410 44.392", "Si -3.771 4.124 46.928", "Si -6.659 5.791 46.233", "Ni -4.556 2.151 47.876", "Ni -4.547 5.467 50.323", "Ni -4.881 6.049 52.898", "Ni -4.890 2.730 50.392", "Si -5.669 4.084 48.750", "Si -2.783 2.410 49.483", "Si -3.766 4.118 52.013", "Si -6.653 5.785 51.316", "Ni -4.552 2.145 52.964", "Ni -10.333 2.148 45.276", "Ni -10.661 2.727 47.808", "Ni -10.661 6.056 45.352", "Si -11.448 0.748 43.699", "Si -8.561 5.744 44.392", "Si -9.546 0.790 46.928", "Si -0.884 2.457 46.233", "Ni -10.331 5.485 47.876", "Ni -10.322 2.133 50.323", "Ni -10.656 2.715 52.898", "Ni -10.665 6.064 50.392", "Si -11.443 0.750 48.750", "Si -8.557 5.744 49.483", "Si -9.540 0.784 52.013", "Si -0.879 2.451 51.316", "Ni -10.326 5.479 52.964", "Ni -1.670 0.482 45.297", "Ni -1.997 1.058 47.810", "Ni -2.001 4.390 45.346", "Si -2.786 5.753 43.704", "Si -11.452 4.084 44.392", "Si -0.882 5.784 46.931", "Si -3.770 0.788 46.233", "Ni -1.674 3.814 47.878", "Ni -1.659 0.465 50.319", "Ni -1.994 1.048 52.898", "Ni -2.004 4.397 50.393", "Si -2.786 5.749 48.752", "Si -11.445 4.078 49.481", "Si -0.879 5.785 52.013", "Si -3.766 0.784 51.316", "Ni -1.665 3.812 52.964"], "doped": ["Si -1.926 3.336 7.948", "Si -0.001 4.447 8.708", "Si -0.002 4.447 11.063", "Si -9.626 5.558 11.850", "Si -9.627 5.558 14.208", "Si -7.702 0.001 14.994", "Si -7.703 0.000 17.352", "Si -3.851 0.001 7.948", "Si -1.926 1.113 8.707", "Si -1.927 1.113 11.062", "Si -0.002 2.224 11.850", "Si -0.003 2.224 14.207", "Si -9.627 3.335 14.994", "Si -9.628 3.334 17.352", "Si -9.625 3.336 7.948", "Si -7.700 4.447 8.708", "Si -7.701 4.447 11.063", "Si -5.776 5.558 11.850", "Si -5.777 5.558 14.208", "Si -3.852 0.001 14.994", "Si -3.853 0.001 17.352", "Si -0.001 0.001 7.948", "Si -9.625 1.113 8.707", "Si -9.626 1.113 11.062", "Si -7.701 2.224 11.850", "Si -7.702 2.223 14.208", "Si -5.777 3.334 14.994", "Si -5.778 3.334 17.352", "Si -5.775 3.336 7.948", "Si -3.851 4.446 8.708", "Si -3.852 4.447 11.063", "Si -1.927 5.558 11.850", "Si -1.928 5.558 14.208", "Si -0.003 0.001 14.994", "Si -0.004 0.001 17.353", "Si -7.700 0.001 7.948", "Si -5.776 1.113 8.707", "Si -5.777 1.113 11.062", "Si -3.852 2.223 11.850", "Si -3.853 2.223 14.207", "Si -1.928 3.334 14.994", "Si -1.929 3.334 17.351", "H -1.925 3.336 6.453", "H -3.851 0.001 6.453", "H -9.625 3.336 6.453", "H -0.001 0.001 6.453", "H -5.775 3.336 6.453", "H -7.700 0.001 6.453", "Si -5.778 1.111 18.139", "Si -5.779 1.111 20.497", "Si -3.855 2.223 21.283", "Si -3.857 2.223 23.641", "Si -1.931 3.331 24.426", "Si -1.932 3.330 26.783", "Si -0.011 4.443 27.567", "Si -0.016 4.440 29.923", "Si -9.652 5.562 30.696", "Si -7.703 4.445 18.139", "Si -7.704 4.445 20.497", "Si -5.778 5.556 21.282", "Si -5.778 5.555 23.640", "Si -3.854 0.001 24.428", "Si -3.854 0.002 26.786", "Si -1.930 1.111 27.585", "Si -1.931 1.112 29.949", "Si -11.531 2.217 30.709", "Si -1.929 1.112 18.140", "Si -1.929 1.112 20.498", "Si -0.004 2.223 21.284", "Si -0.004 2.223 23.643", "Si -9.628 3.336 24.430", "Si -9.627 3.338 26.789", "Si -7.704 4.443 27.592", "Si -7.703 4.443 29.961", "Si -5.762 5.556 30.727", "Si -3.853 4.445 18.138", "Si -3.854 4.445 20.496", "Si -1.929 5.556 21.284", "Si -1.930 5.556 23.642", "Si -0.006 0.000 24.429", "Si -0.007 0.001 26.788", "Si -9.624 1.112 27.559", "Si -9.620 1.111 29.912", "Si -7.703 2.210 30.739", "Si -9.628 1.112 18.139", "Si -9.628 1.112 20.497", "Si -7.704 2.222 21.285", "Si -7.704 2.222 23.644", "Si -5.781 3.335 24.432", "Si -5.781 3.335 26.792", "Si -3.851 4.448 27.570", "Si -3.848 4.448 29.926", "Si -1.927 5.556 30.741", "Si -0.004 4.445 18.138", "Si -0.005 4.445 20.495", "Si -9.630 5.556 21.281", "Si -9.632 5.556 23.638", "Si -7.706 6.662 24.422", "Si -7.707 6.659 26.777", "Si -5.788 1.106 27.559", "Si -5.796 1.100 29.912", "Si -3.886 2.220 30.683", "Si -5.736 5.569 33.091", "Si -3.822 0.047 33.915", "Si -3.763 0.116 36.300", "Si -1.921 5.580 33.114", "Si -11.553 0.039 33.930", "Si -0.283 6.645 36.320", "Si -9.562 1.126 36.709", "Si -3.892 2.224 33.029", "Si -1.941 3.299 33.725", "Ga -2.064 2.659 35.984", "Si -0.106 4.327 36.778", "Ni -4.293 2.325 37.716", "Ni -4.574 5.535 40.199", "Ni -4.882 6.060 42.756", "Ni -4.932 2.690 40.247", "Si -5.616 4.185 38.612", "Si -2.771 2.310 39.446", "Si -3.786 4.120 41.838", "Si -6.631 5.802 41.180", "Ni -4.555 2.145 42.809", "Ni -7.734 4.350 37.536", "Ni -7.708 0.411 37.987", "Ni -7.414 3.800 40.166", "Ni -7.767 4.384 42.734", "Ni -7.732 1.089 40.343", "Si -8.585 2.434 38.628", "Si -5.673 0.740 39.191", "Si -6.653 2.466 41.884", "Si -9.551 4.109 41.165", "Ni -7.455 0.480 42.818", "Si -11.512 2.232 33.066", "Si -9.601 3.382 33.886", "Si -9.544 3.461 36.258", "Si -7.695 2.240 33.113", "Si -5.776 3.363 33.916", "Si -6.063 3.292 36.291", "Si -3.838 4.463 36.819", "Si -9.663 5.571 33.047", "Si -7.712 6.630 33.789", "Si -7.850 6.135 36.058", "Si -5.911 0.961 36.721", "Ni -10.042 5.747 37.736", "Ni -10.339 2.197 40.178", "Ni -10.651 2.729 42.741", "Ni -10.705 6.022 40.267", "Si -11.415 0.833 38.650", "Si -8.544 5.663 39.474", "Si -9.557 0.791 41.838", "Si -0.859 2.445 41.182", "Ni -10.322 5.481 42.813", "Ni -1.954 0.944 37.634", "Ni -1.922 3.728 37.973", "Ni -1.661 0.438 40.207", "Ni -1.995 1.041 42.736", "Ni -1.955 4.384 40.354", "Si -2.789 5.724 38.656", "Si -11.449 4.065 39.204", "Si -0.878 5.779 41.897", "Si -3.789 0.774 41.173", "Ni -1.681 3.799 42.819", "Ni -7.442 3.815 45.296", "Ni -7.772 4.391 47.811", "Ni -7.771 1.058 45.345", "Si -8.553 2.422 43.699", "Si -5.674 0.752 44.393", "Si -6.654 2.450 46.931", "Si -9.542 4.123 46.232", "Ni -7.448 0.480 47.877", "Ni -7.432 3.799 50.319", "Ni -7.768 4.382 52.898", "Ni -7.778 1.064 50.393", "Si -8.560 2.415 48.751", "Si -5.670 0.744 49.479", "Si -6.653 2.451 52.013", "Si -9.540 4.118 51.316", "Ni -7.439 0.478 52.964", "Ni -4.559 5.481 45.277", "Ni -4.885 6.060 47.805", "Ni -4.883 2.722 45.351", "Si -5.673 4.080 43.697", "Si -2.784 2.404 44.387", "Si -3.770 4.122 46.928", "Si -6.660 5.789 46.233", "Ni -4.554 2.150 47.877", "Ni -4.547 5.467 50.321", "Ni -4.881 6.049 52.898", "Ni -4.890 2.729 50.392", "Si -5.668 4.083 48.750", "Si -2.782 2.410 49.483", "Si -3.766 4.118 52.013", "Si -6.653 5.785 51.316", "Ni -4.552 2.145 52.964", "Ni -10.329 2.149 45.274", "Ni -10.659 2.728 47.806", "Ni -10.657 6.056 45.350", "Si -11.443 0.749 43.696", "Si -8.555 5.746 44.387", "Si -9.544 0.791 46.926", "Si -0.882 2.455 46.231", "Ni -10.328 5.486 47.874", "Ni -10.320 2.134 50.323", "Ni -10.656 2.715 52.898", "Ni -10.664 6.064 50.391", "Si -11.441 0.752 48.750", "Si -8.556 5.744 49.484", "Si -9.540 0.784 52.013", "Si -0.879 2.451 51.316", "Ni -10.326 5.479 52.964", "Ni -1.665 0.479 45.294", "Ni -1.995 1.057 47.811", "Ni -2.001 4.387 45.346", "Si -2.783 5.748 43.703", "Si -11.449 4.083 44.389", "Si -0.880 5.783 46.929", "Si -3.765 0.790 46.233", "Ni -1.672 3.814 47.877", "Ni -1.658 0.466 50.318", "Ni -1.994 1.048 52.898", "Ni -2.003 4.397 50.391", "Si -2.784 5.749 48.750", "Si -11.443 4.079 49.480", "Si -0.879 5.785 52.013", "Si -3.766 0.784 51.316", "Ni -1.665 3.812 52.964"]}, "notes_on_the_results": {"warnings": ["In r²SCAN a site about halfway to the interior of Si differs from the like site there by −0.22 eV, so that reference depends on its depth or its neighbours."]}, "run_times": ["r²SCAN relaxation in our DFT code, 25 runs (226 atoms): 280 to 884 s each on 16 vCPUs (AMD EPYC).", "search of the dopant's sites with the learned potential PET-MAD (226 atoms): 798 s on 16 vCPUs (Intel Xeon).", "r²SCAN single point in our DFT code, 27 runs (2 to 226 atoms): 3 to 841 s each on 16 vCPUs (AMD EPYC).", "HSE06 single point in our DFT code, 6 runs (226 atoms): 413 to 521 s each on 32 vCPUs (AMD EPYC).", "HSE06 single point in our DFT code, 6 runs (226 atoms): 386 to 718 s each on 16 vCPUs (AMD EPYC).", "r²SCAN relaxation in our DFT code, 4 runs (452 atoms): 742 to 973 s each on 32 vCPUs (AMD EPYC).", "r²SCAN single point in our DFT code, 4 runs (452 atoms): 353 to 817 s each on 32 vCPUs (AMD EPYC).", "r²SCAN band edges of a bulk crystal in our DFT code, 2 runs (2 atoms): 5 s each on 16 vCPUs (AMD EPYC).", "HSE06 band edges of a bulk crystal in our DFT code (2 atoms): 7 s on 16 vCPUs (AMD EPYC)."]}